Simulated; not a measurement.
{"title": "On amorphous GaF₃, one Ga atom takes 2 CH₃ in exchange for the surface's halide", "sort": "ligand exchange", "process": "A model of a step in thermal atomic layer etching. Materials and reagents are varied systematically, so this pair needn't be a known or workable etch.", "surface": "amorphous GaF₃. The reacting atom is one of the top Ga atoms, chosen for its low coordination. It starts with 5 F as neighbours, of which 1 F is terminal.", "notation": "Each energy is that of its equation's right side less the left, so it's negative where energy is released. What isn't in square brackets is a gas.", "series": [{"series": "On fluorides and fluorinated surfaces, a metal atom takes 2 CH₃ in exchange for the surface's halide", "what_changes": "the surface", "here": "amorphous GaF₃"}, {"series": "On surfaces of GaF₃, a metal atom takes 2 CH₃ in exchange for the surface's halide", "what_changes": "the face or the site", "here": "amorphous GaF₃"}, {"series": "On amorphous GaF₃, one Ga atom takes 2 of an anionic ligand in exchange for the surface's halide", "what_changes": "the ligand", "here": "CH₃"}, {"series": "On amorphous GaF₃, one Ga atom takes one CH₃ after another", "what_changes": "their number", "here": 2}], "method": {"slab": "The slab is the lowest of 16 melts that were quenched within about 25 ps by the learned potential PET-MAD with D3(BJ). Both its sides were relaxed in r²SCAN+rVV10 before its lowest atoms were held. For this record DFT relaxed all but the 37 held atoms of the slab's 96 (Ga₂₄F₇₂), in a periodic cell of 11.80 by 11.80 Å at 90° (1.39 nm²) that is 30 Å high.", "dft": "Plane-wave PAW DFT in our DFT code, with a cutoff of 570 eV (around which the plane waves fade out), the Γ point alone, Gaussian smearing of 0.02 eV and a dipole correction. Each gas is one molecule in a box, at the same cutoff. Structures were converged on r²SCAN+rVV10's own forces, to 0.03 eV/Å unless a doubt says otherwise, by our optimiser, in which a learned potential only chooses the next point. Each energy is then a single point with a search for lower electronic states, magnetic ones included. The values in HSE06-D3(BJ), rev-vdW-DF2, RPBE and ωB97M-V are such single points on r²SCAN+rVV10's structures, and not those methods' own minima or saddles. RPBE has no dispersion term, so can put a state that dispersion binds, as it does a large adsorbed molecule, far too high.", "search": "Each changed surface was searched with the potential PET-MAD-S 1.6, learned from r²SCAN without spin, with D3(BJ) added, in 144 to 672 relaxations from random starts, short hot dynamics, ligands placed anew and hops of anions. Only forms in which every ligand is whole and bonded to the reacting atom, and no other metal atom has moved by over 1.6 Å, were counted. Those counts include a deeper search, from new starts and with more moves of anions, for the surface with 2 CH₃ on its Ga atom and 2 F fewer and the surface without its Ga atom and 3 F. The vacancy was also searched without the limit on moves. More starts were then made from these states' forms and their relatives' (with other ligands, or more or fewer, on this slab or a like one), and most were first relaxed and ranked with a second learned potential. Such a start led DFT to the given form of [the surface with 2 CH₃ on its Ga atom and 2 F fewer]. This record's counts and times leave out that ranking, and the starts that weren't kept. Molecules' shapes and spins were searched with the learned potential OrbMol-v2. DFT relaxed the lowest one or few of each, and its own lowest is given. A lower form may exist."}, "known_errors": ["This sort missed our check against the temperatures at which chlorosilanes and TiCl₄ begin to etch fluoride powders, which tests only an order. Over 17 cases, the energy of an atom's whole removal from one flat face in r²SCAN+rVV10 put 28 of 38 like pairs (74%) in the measured order, where the mark was 75% and chance gives 50%. Those cases rest on seven slabs, and no other ligand or sort of surface was tested.", "A search with twice the effort and another seed led DFT to a form of one of the changed surfaces over 0.1 eV lower in 11 of 46 repeated cases (by up to 1.33 eV). Those repeats were made without any deeper search. On halides, slabs with 1.5 to 2.1 times the atoms changed 12 cases' energies by 0.076 eV on average (2.1% of their mean size), and by at most 0.22. VASP, on the same structures and where it found the same total moments, changed 26 cases' energies by 0.035 eV on average (1.3% of their mean size), and by at most 0.18. A finer k-mesh changed 24 cases' energies by 0.007 eV on average (0.2% of their mean size), and by at most 0.08.", "With two or more ligands on the atom, one search alone can miss a far lower form. ", "Molecules and crystals passed our check of the changes between like cases, against measured or tabulated enthalpies, which include the vibrations that these energies lack. r²SCAN+rVV10's mean errors, with their shares of the enthalpies' mean size, were 0.17 eV (5%) for 19 sublimations of halides, 0.10 eV (9%) for 13 gaseous dimers and adducts, 0.31 eV (33%) for 9 gas reactions that each exchange two to four F for Cl (half of it from InF₃ alone) and 0.33 eV (35%) for 4 reactions that form gaseous acetylacetonates. In the first two groups its values mostly lie above the enthalpies. On r²SCAN+rVV10's structures the four shares were 4, 8, 50 and 52% in HSE06-D3(BJ); 11, 10, 39 and 46% in rev-vdW-DF2; 43, 42, 41 and 53% in RPBE; 4, 5, 35 and 24% in ωB97M-V.", "Energies are electronic ones, extrapolated to no smearing, with no zero-point, thermal or entropy terms and no spin–orbit coupling. They hold for this slab and coverage, and the slab's size wasn't varied for this case.", "These are differences between minima. No barrier was calculated, nor any decomposition of the ligands, and each gas is the one written molecule, though some would condense or form larger ones."], "doubts": ["An amorphous surface has many unlike sites, and this is one site of one small model."], "values": [{"quantity": "energy to take up the last ligand from its acid", "definition": "[the surface with 1 CH₃ on its Ga atom and 1 F fewer] + CH₄ → [the surface with 2 CH₃ on its Ga atom and 2 F fewer] + HF", "eV": {"r²SCAN+rVV10": 1.82, "HSE06-D3(BJ)": 1.74, "rev-vdW-DF2": 1.6, "RPBE": 1.7, "ωB97M-V": 1.73}, "agreement": "The 4 methods with dispersion agree on the sign, and span 0.22 eV, or 12% of r²SCAN+rVV10's value. RPBE, without dispersion, has the same sign as r²SCAN+rVV10."}, {"quantity": "energy for the atom to leave with its ligands", "definition": "[the surface with 2 CH₃ on its Ga atom and 2 F fewer] → [the surface without its Ga atom and 3 F] + GaF(CH₃)₂", "eV": {"r²SCAN+rVV10": 2.48, "HSE06-D3(BJ)": 2.17, "rev-vdW-DF2": 2.07, "RPBE": 1.18, "ωB97M-V": 2.41}, "agreement": "The 4 methods with dispersion agree on the sign, and span 0.41 eV, or 17% of r²SCAN+rVV10's value. RPBE, without dispersion, has the same sign as r²SCAN+rVV10."}, {"quantity": "energy for the atom to leave as its plain halide", "definition": "[the starting surface] → [the surface without its Ga atom and 3 F] + GaF₃", "eV": {"r²SCAN+rVV10": 3.1, "HSE06-D3(BJ)": 2.78, "rev-vdW-DF2": 2.46, "RPBE": 1.69, "ωB97M-V": 2.98}, "agreement": "The 4 methods with dispersion agree on the sign, and span 0.64 eV, or 21% of r²SCAN+rVV10's value. RPBE, without dispersion, has the same sign as r²SCAN+rVV10."}, {"quantity": "energy of the whole removal from this site", "definition": "[the starting surface] + 2 CH₄ → [the surface without its Ga atom and 3 F] + GaF(CH₃)₂ + 2 HF", "eV": {"r²SCAN+rVV10": 4.73, "HSE06-D3(BJ)": 4.19, "rev-vdW-DF2": 3.93, "RPBE": 3.2, "ωB97M-V": 4.46}, "agreement": "The 4 methods with dispersion agree on the sign, and span 0.80 eV, or 17% of r²SCAN+rVV10's value. RPBE, without dispersion, has the same sign as r²SCAN+rVV10."}, {"quantity": "energy of the vacancy's healing", "definition": "[the surface without its Ga atom and 3 F] → [the surface without its Ga atom and 3 F, with its other metal atoms free to change sites]", "eV": {"HSE06-D3(BJ)": 0.04, "rev-vdW-DF2": -0.03, "RPBE": 0.35}}, {"quantity": "dimerisation energy of the product", "definition": "2 GaF(CH₃)₂ → (GaF(CH₃)₂)₂", "eV": {"r²SCAN+rVV10": -1.79, "HSE06-D3(BJ)": -1.61, "rev-vdW-DF2": -1.49, "RPBE": -1.07, "ωB97M-V": -1.71}, "agreement": "The 4 methods with dispersion agree on the sign, and span 0.30 eV, or 17% of r²SCAN+rVV10's value. RPBE, without dispersion, has the same sign as r²SCAN+rVV10."}, {"quantity": "energy to take up the last ligand from another reagent", "definition": "[the surface with 1 CH₃ on its Ga atom and 1 F fewer] + Al(CH₃)₃ → [the surface with 2 CH₃ on its Ga atom and 2 F fewer] + AlF(CH₃)₂", "eV": {"r²SCAN+rVV10": -0.35, "HSE06-D3(BJ)": -0.3, "rev-vdW-DF2": -0.5, "RPBE": -0.36, "ωB97M-V": -0.39}, "agreement": "The 4 methods with dispersion agree on the sign, and span 0.20 eV, or 57% of r²SCAN+rVV10's value. RPBE, without dispersion, has the same sign as r²SCAN+rVV10."}, {"quantity": "energy of the whole removal from this site by that reagent", "definition": "[the starting surface] + 2 Al(CH₃)₃ → [the surface without its Ga atom and 3 F] + GaF(CH₃)₂ + 2 AlF(CH₃)₂", "eV": {"r²SCAN+rVV10": 0.39, "HSE06-D3(BJ)": 0.12, "rev-vdW-DF2": -0.27, "RPBE": -0.92, "ωB97M-V": 0.23}, "agreement": "The 4 methods with dispersion disagree on the sign, and span 0.66 eV, or 169% of r²SCAN+rVV10's value. RPBE, without dispersion, has the opposite sign to r²SCAN+rVV10."}], "notes": ["In the search for the surface with 2 CH₃ on its Ga atom and 2 F fewer, the learned potential met a form 0.39 eV below the given one, in which a ligand was no longer bonded to the reacting atom, and which DFT didn't calculate. That form was passed over, so the state may be metastable.", "With 2 CH₃, the Ga atom has moved 3.4 Å from its site, and is already partly removed.", "The energies of leaving and removal are to the vacancy at the atom's own site. Adding the energy of healing gives them once its neighbours have moved."], "states": {"about": "All of these are r²SCAN+rVV10's, unless a key names another method. An atom's number is its place in the cell, and a bonded neighbour is any atom within about 1.3 times the sum of the covalent radii. A slab's gap and edges are those of the whole thin slab at its k-points, surface states and underside included, so they aren't the material's own. Where a molecule has no bound empty level, its LUMO is a state of its box. The dipole is the whole cell's, and is positive where its positive end is on top. Numbers differ from state to state. Positions are those of the reacting atom, its ligands and their bonded neighbours, or of the atoms around a vacancy, with the vacuum along +z.", "each": [{"state": "the starting surface", "formula": "Ga₂₄F₇₂", "bonded_neighbours_Å": {"Ga78": "F61 1.71, F7 1.83, F3 1.85, F26 1.97, F21 2.09"}, "bonds_that_tie_it_to_the_surface_Å": {"Ga78": [1.83, 1.85, 1.97, 2.09]}, "bader_charges_e": {"Ga78": 2.18}, "gap_eV": {"r²SCAN+rVV10": 4.3, "HSE06-D3(BJ)": 5.83}, "band_edges_from_the_vacuum_eV": {"r²SCAN+rVV10": {"highest_filled": -9.67, "lowest_empty": -5.37}, "HSE06-D3(BJ)": {"highest_filled": -10.86, "lowest_empty": -5.03}}, "dipole_e_Å": -0.21, "positions_Å": "F3 10.85 13.20 14.42; F7 8.50 12.63 12.60; F21 9.53 10.95 14.22; F26 8.63 14.87 13.99; F61 8.07 12.76 15.72; Ga78 9.02 12.97 14.32"}, {"state": "the surface with 1 CH₃ on its Ga atom and 1 F fewer", "formula": "Ga₂₄CH₃F₇₁", "other_starts_relaxed_by_dft_lie_higher_by_eV": [0.0, 0.27], "bonded_neighbours_Å": {"Ga77": "F6 1.85, F60 1.88, F25 2.01, F20 2.32, C96 1.91"}, "bonds_that_tie_it_to_the_surface_Å": {"Ga77": [1.85, 1.88, 2.01, 2.32]}, "ligands'_bonds_to_metal_atoms_Å": ["CH₃: C96–Ga77 1.91"], "rise_from_its_starting_place_Å": 0.12, "bader_charges_e": {"Ga77": 1.81, "C96": -0.38, "sum over the ligands": -0.23}, "gap_eV": {"r²SCAN+rVV10": 4.37, "HSE06-D3(BJ)": 5.59}, "dipole_e_Å": 0.32}, {"state": "the surface with 2 CH₃ on its Ga atom and 2 F fewer", "formula": "Ga₂₄C₂H₆F₇₀", "other_starts_relaxed_by_dft_lie_higher_by_eV": [0.11, 0.35, 0.35, 0.44, 0.46, 0.47, 0.52], "bonded_neighbours_Å": {"Ga76": "C95 1.93, C99 1.93, F37 1.98, F25 2.01"}, "bonds_that_tie_it_to_the_surface_Å": {"Ga76": [1.98, 2.01]}, "ligands'_bonds_to_metal_atoms_Å": ["CH₃: C95–Ga76 1.93", "CH₃: C99–Ga76 1.93"], "rise_from_its_starting_place_Å": 1.36, "bader_charges_e": {"Ga76": 1.53, "C95": -0.41, "C99": -0.41, "sum over the ligands": -0.67}, "gap_eV": {"r²SCAN+rVV10": 2.91, "HSE06-D3(BJ)": 3.85}, "band_edges_from_the_vacuum_eV": {"r²SCAN+rVV10": {"highest_filled": -7.44, "lowest_empty": -4.52}, "HSE06-D3(BJ)": {"highest_filled": -8.01, "lowest_empty": -4.16}}, "dipole_e_Å": 0.44, "positions_Å": "F25 8.19 15.41 14.28; F37 10.00 17.56 14.53; Ga76 9.50 16.03 15.68; C95 8.35 16.93 16.94; H96 7.51 17.36 16.41; H97 8.91 17.73 17.43; H98 7.98 16.24 17.70; C99 10.90 14.74 15.40; H100 11.27 14.32 16.34; H101 10.50 13.93 14.79; H102 11.73 15.23 14.89"}, {"state": "CH₄", "formula": "CH₄", "bonded_neighbours_Å": {"H1": "C2 1.09"}, "bader_charges_e": {"H1": -0.01, "C2": 0.02}}, {"state": "HF", "formula": "HF", "bonded_neighbours_Å": {"H1": "F2 0.92"}, "bader_charges_e": {"H1": 0.72, "F2": -0.72}}, {"state": "the surface without its Ga atom and 3 F", "formula": "Ga₂₃F₆₉", "other_starts_relaxed_by_dft_lie_higher_by_eV": [0.23, 0.3, 0.41, 0.44], "bonded_neighbours_Å": {"F7": "Ga89 1.86, Ga78 1.90", "Ga89": "F20 1.72, F7 1.86, F27 1.88, F69 1.89, F19 1.99", "F20": "Ga89 1.72", "Ga85": "F19 1.84, F14 1.89, F2 1.89, F27 1.91, F42 1.91, F36 1.92", "F58": "Ga88 1.86, Ga91 2.01", "Ga88": "F58 1.86, F56 1.89, F51 1.90, F52 1.90, F45 1.91, F43 1.96", "Ga92": "F10 1.86, F34 1.87, F14 1.88, F21 1.88, F68 1.89, F35 1.91", "Ga91": "F3 1.72, F35 1.82, F56 1.90, F9 1.92, F58 2.01"}, "gap_eV": {"r²SCAN+rVV10": 4.92, "HSE06-D3(BJ)": 6.46}, "dipole_e_Å": 0.08, "positions_Å": "F7 -3.28 12.75 12.70; F20 -2.81 10.22 14.37; F58 -3.28 16.38 13.69; Ga85 0.28 12.53 12.82; Ga88 -4.76 16.15 12.58; Ga89 -2.33 11.18 13.03; Ga91 -2.24 17.69 12.59; Ga92 -0.26 15.35 10.89"}, {"state": "GaF(CH₃)₂", "formula": "GaC₂H₆F", "bonded_neighbours_Å": {"Ga1": "F2 1.77, C3 1.94, C7 1.94"}, "bader_charges_e": {"Ga1": 1.49, "F2": -0.76, "C3": -0.41, "C7": -0.41}, "homo_lumo_gap_eV": {"r²SCAN+rVV10": 5.87, "HSE06-D3(BJ)": 6.65}, "positions_Å": "Ga1 8.03 7.51 8.18; F2 8.15 6.05 7.19; C3 7.70 9.07 7.07; H4 8.49 9.15 6.32; H5 6.76 8.94 6.54; H6 7.66 9.99 7.64; C7 8.26 7.12 10.06; H8 9.24 6.66 10.21; H9 8.18 8.00 10.69; H10 7.51 6.39 10.36"}, {"state": "GaF₃", "formula": "GaF₃", "bonded_neighbours_Å": {"Ga1": "F4 1.72, F2 1.72, F3 1.72"}, "bader_charges_e": {"Ga1": 2.07, "F4": -0.69}}, {"state": "the surface without its Ga atom and 3 F, with its other metal atoms free to change sites", "formula": "Ga₂₃F₆₉", "other_starts_relaxed_by_dft_lie_higher_by_eV": [0.0, 0.36, 0.37, 0.51], "bonded_neighbours_Å": {"F3": "Ga85 1.89, Ga89 1.92", "F7": "Ga89 1.87, Ga78 1.89", "Ga89": "F20 1.72, F7 1.87, F36 1.90, F3 1.92, F69 1.92", "F20": "Ga89 1.72", "F58": "Ga88 1.88, Ga91 1.97", "Ga88": "F58 1.88, F51 1.88, F56 1.90, F45 1.91, F52 1.92, F43 1.93", "Ga79": "F36 1.85, F32 1.90, F48 1.90, F33 1.91, F19 1.94, F27 2.00", "Ga92": "F34 1.86, F10 1.87, F21 1.87, F14 1.88, F68 1.88, F35 1.92"}, "gap_eV": {"r²SCAN+rVV10": 4.79, "HSE06-D3(BJ)": 6.33}, "dipole_e_Å": 0.28}, {"state": "(GaF(CH₃)₂)₂", "formula": "Ga₂C₄H₁₂F₂", "bonded_neighbours_Å": {"Ga1": "C3 1.94, C7 1.94, F12 1.95, F2 1.95", "Ga11": "C13 1.94, C17 1.94, F2 1.95, F12 1.95"}, "bader_charges_e": {"Ga1": 1.56, "Ga11": 1.56, "F12": -0.78, "C17": -0.4}}, {"state": "Al(CH₃)₃", "formula": "AlC₃H₉", "bonded_neighbours_Å": {"Al1": "C2 1.95, C10 1.95, C6 1.95"}, "bader_charges_e": {"Al1": 2.35, "C10": -0.75}}, {"state": "AlF(CH₃)₂", "formula": "AlC₂H₆F", "bonded_neighbours_Å": {"Al1": "F2 1.66, C3 1.94, C7 1.94"}, "bader_charges_e": {"Al1": 2.41, "F2": -0.89, "C7": -0.77}}]}, "run_times": ["r²SCAN+rVV10 relaxation in our DFT code, with the learned potential PET-MAD choosing the steps, 22 runs (92 to 102 atoms): 38 to 981 s each on 16 vCPUs (AMD EPYC, AMD EPYC 9755, Intel Xeon).", "r²SCAN+rVV10 single point in our DFT code, with a search for lower electronic states, 22 runs (92 to 102 atoms): 47 to 199 s each on 16 vCPUs (AMD EPYC, AMD EPYC 9755, Intel Xeon, Intel Xeon 6975P-C, Intel Xeon Platinum 8488C).", "search for low forms with the learned potential PET-MAD and D3(BJ), 8 runs (92 to 102 atoms): 1,371 to 5,409 s each on 16 vCPUs (AMD EPYC).", "rev-vdW-DF2 single point in our DFT code, with a search for lower electronic states, 5 runs (92 to 102 atoms): 33 to 101 s each on 16 vCPUs (AMD EPYC, AMD EPYC 9755, Intel Xeon).", "RPBE single point in our DFT code, with a search for lower electronic states, 5 runs (92 to 102 atoms): 45 to 85 s each on 16 vCPUs (AMD EPYC 9755, Intel Xeon, Intel Xeon 6975P-C).", "HSE06-D3(BJ) single point in our DFT code, with a search for lower electronic states, 4 runs (92 to 102 atoms): 14 to 22 s each on one H100.", "ωB97M-V single point in our DFT code, with a search for lower electronic states, 4 runs (92 to 102 atoms): 26 to 36 s each on one H100.", "HSE06-D3(BJ) single point in our DFT code, with a search for lower electronic states (99 atoms): 361 s on 16 vCPUs (AMD EPYC).", "ωB97M-V single point in our DFT code, with a search for lower electronic states (99 atoms): 939 s on 16 vCPUs (AMD EPYC).", "search for a molecule's low forms with the learned potential OrbMol-v2, 7 runs (2 to 19 atoms): 12 to 72 s each on 8 vCPUs (AMD EPYC).", "r²SCAN+rVV10 relaxation of a molecule in our DFT code, with the learned potential OrbMol-v2 choosing the steps, 7 runs (2 to 20 atoms): 12 to 36 s each on 16 vCPUs (AMD EPYC).", "r²SCAN+rVV10 single point of a molecule in our DFT code, with a search for lower electronic states, 6 runs (2 to 13 atoms): 29 to 50 s each on 8 vCPUs (AMD EPYC).", "rev-vdW-DF2 single point of a molecule in our DFT code, with a search for lower electronic states, 6 runs (2 to 13 atoms): 18 to 47 s each on 8 vCPUs (AMD EPYC, Intel Xeon).", "RPBE single point of a molecule in our DFT code, with a search for lower electronic states, 6 runs (2 to 13 atoms): 9 to 20 s each on 8 vCPUs (AMD EPYC).", "HSE06-D3(BJ) single point of a molecule in our DFT code, with a search for lower electronic states, 6 runs (2 to 13 atoms): 19 to 41 s each on 8 vCPUs (AMD EPYC).", "ωB97M-V single point of a molecule in our DFT code, with a search for lower electronic states, 3 runs (2 to 5 atoms): 61 to 72 s each on 8 vCPUs (AMD EPYC).", "a run of our DFT code that needed more memory, 3 runs (10 to 13 atoms): 31 to 65 s each on 8 vCPUs (AMD EPYC).", "ωB97M-V single point of a molecule in our DFT code, with a search for lower electronic states, 4 runs (10 to 20 atoms): 19 to 20 s each on one H200.", "r²SCAN+rVV10 single point of a molecule in our DFT code, with a search for lower electronic states (20 atoms): 46 s on 16 vCPUs (AMD EPYC).", "rev-vdW-DF2 single point of a molecule in our DFT code, with a search for lower electronic states (20 atoms): 38 s on 16 vCPUs (AMD EPYC).", "RPBE single point of a molecule in our DFT code, with a search for lower electronic states (20 atoms): 16 s on 16 vCPUs (AMD EPYC).", "HSE06-D3(BJ) single point of a molecule in our DFT code, with a search for lower electronic states (20 atoms): 11 s on one H200."]}